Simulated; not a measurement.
{"formula": "Hf2Ti3Fe2", "space_group": "C2/m", "property": "plasma frequency and Fermi velocity", "method": {"name": "r²SCAN", "program": "The DFT code and BoltzTraP2 26.3.1", "known_error": "In our tests on 28 metals, its plasma frequencies missed the measured ones by 13% in the median and were mostly too high, most of all in the magnets Fe and FeSn, at 1.7 and 2.6 times the measured."}, "notes": ["BoltzTraP2 interpolated the bands from 1926 irreducible k-points. The sums over the Fermi surface are at 300 K, without spin–orbit coupling. The plasma frequency is Drude's, unscreened. All electrons are taken to have one mean free path λ, which isn't calculated. Correlations that make electrons heavier are left out.", "These are the figures of the magnetic order that is given, and can change much with that order.", "The remaining notes are on the crystal's structure and ground state.", "r²SCAN puts the magnetic metals Cr, Fe and Co too low in energy beside many of their compounds, so one that has been made can seem unstable, most of all where that element is among its competing phases.", "r²SCAN can give a metal moments that are too large, or that the real one lacks, and can choose the wrong order."], "structure": {"cell": {"a": 10.562, "b": 3.141, "c": 7.737, "beta": 114.92}, "sites": [["Hf", "4i", 0.3504, 0, 0.1937], ["Ti", "2a", 0, 0, 0], ["Ti", "4i", 0.1207, 0, 0.4388], ["Fe", "4i", 0.3336, 0, 0.7668]], "relaxed_in": "r²SCAN", "starting_structure": "a calculated one from the Alexandria database"}, "values": {"plasma_frequency_eV": 2.4, "rms_fermi_velocity_1e5_m_per_s": 1.97, "resistivity_times_mean_free_path_1e-16_ohm_m2": 18.7, "lowest_plasma_frequency_eV": 1.68, "highest_plasma_frequency_eV": 3.34, "resistivity_times_mean_free_path_along_best_axis_1e-16_ohm_m2": 10.5, "resistivity_times_mean_free_path_along_worst_axis_1e-16_ohm_m2": 33.4}, "ground_state": {"method": "r²SCAN", "program": "dft", "energy_above_hull_meV_per_atom": 99, "magnetic_order": "antiferromagnetic"}, "notes_on_the_results": {"notes": ["The plasma frequency is 3.34 eV along b, 1.80 at 10° from a and 1.68 at 10° from the normal to the ab plane, with a root mean square of 2.40. On their own k-mesh, these sums have 0.94 states per eV and atom at the Fermi level.", "The resistivity times λ is 10.5 × 10⁻¹⁶ Ω m² along b, 28.4 at 9° from a and 33.4 at 9° from the normal to the ab plane, with a harmonic mean of 18.7."]}, "run_times": {"this_property": ["r²SCAN single point with band energies, 11 runs (14 atoms, 480 k-points, spin-polarised): from 82 s to 6.8 min (both of those: bands at 481 k-points) on 16 vCPUs, summing to 32 min.", "BoltzTraP2, band interpolation and Boltzmann transport, 4 runs (14 atoms, 22 bands): from 4 s (112 irreducible k-points) to 27 s (1,926 irreducible k-points) on 4 vCPUs (AMD EPYC), summing to 43 s.", "Together these used 8.5 vCPU-hours."]}}